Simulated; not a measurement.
{"formula": "C8H9N5O2S", "space_group": "P-1", "property": "band gap", "method": {"name": "HSE06, without phonons or spin–orbit coupling, but for the values that name the coupling", "program": "dft", "known_error": "In our tests on crystals of molecules or rare-gas atoms, HSE06's gap was 2 to 4.6 eV narrower than our G₀W₀'s and 3.8 narrower than one measured band gap, though 0.3 above one edge of absorption."}, "notes": ["Coordinates of k are in the reciprocal axes of the conventional cell."], "values": {"band_gap_eV": 4.68, "gap_type": "indirect, but nearly direct", "valence_top_at": "zone-boundary point k = (0.5, 0, −0.5)", "conduction_bottom_at": "zone-boundary point k = (0, 0.5, 0)", "least_direct_gap_eV": 4.69, "least_direct_gap_at": "zone-boundary point k = (0.5, 0, −0.5)", "band_gap_with_spin_orbit_eV": 4.68}, "structure": {"cell": {"a": 6.605, "b": 7.157, "c": 11.266, "alpha": 91.87, "beta": 94.04, "gamma": 110.75}, "sites": [["C", "2i", 0.0609, 0.2784, 0.4603], ["C", "2i", 0.0397, 0.8093, 0.7488], ["C", "2i", 0.0804, 0.738, 0.6394], ["C", "2i", 0.1421, 0.1383, 0.2416], ["C", "2i", 0.2446, 0.2251, 0.453], ["C", "2i", 0.2826, 0.1559, 0.3428], ["C", "2i", 0.3949, 0.2435, 0.5622], ["C", "2i", 0.4343, 0.217, 0.8751], ["H", "2i", 0.0291, 0.3325, 0.5454], ["H", "2i", 0.177, 0.0859, 0.1569], ["H", "2i", 0.1516, 0.1797, 0.9512], ["H", "2i", 0.2202, 0.6932, 0.6341], ["H", "2i", 0.3056, 0.4239, 0.9206], ["H", "2i", 0.311, 0.141, 0.6277], ["H", "2i", 0.4509, 0.3947, 0.605], ["H", "2i", 0.4235, 0.1139, 0.3341], ["H", "2i", 0.463, 0.7916, 0.4584], ["O", "2i", 0.1229, 0.8609, 0.9792], ["O", "2i", 0.3057, 0.674, 0.8665], ["N", "2i", 0.1055, 0.6849, 0.2462], ["N", "2i", 0.2444, 0.6676, 0.2007], ["N", "2i", 0.2863, 0.2766, 0.9194], ["N", "2i", 0.3831, 0.6215, 0.1514], ["N", "2i", 0.4332, 0.0348, 0.8529], ["S", "2i", 0.2279, 0.8384, 0.8735]], "relaxed_in": "r²SCAN+rVV10", "starting_structure": "a measured one from the Crystallography Open Database"}, "ground_state": {"method": "r²SCAN+rVV10", "program": "dft", "energy_above_hull_meV_per_atom": 288, "band_gap_eV": 3.81, "magnetic_order": "none"}, "notes_on_the_results": {"notes": ["Spin–orbit coupling doesn't change the gap in r²SCAN on this structure, and so is taken not to change HSE06's.", "The remaining notes are on the crystal's structure and ground state.", "Its volume ends 6% smaller than in the measured structure from which it began. The calculation leaves out thermal and zero-point expansion."]}, "run_times": {"this_property": ["HSE06 single point with band energies (50 atoms, 12 k-points, bands at 7 k-points): 55 s on 16 vCPUs (Intel Xeon).", "r²SCAN single point, 2 runs (50 atoms): 10 s (18 k-points) and 15 s (90 k-points) on 16 vCPUs.", "r²SCAN single point with band energies, 2 runs (50 atoms, 18 k-points): 11 s (bands at 7 k-points) and 30 s (bands at 88 k-points) on 16 vCPUs (Intel Xeon).", "r²SCAN+SOC single point with band energies (50 atoms, 18 k-points, with a search for the band edges over many further k-points): 31 s on 16 vCPUs (Intel Xeon).", "Together these used 41 vCPU-minutes.", "Of these, the runs added for a study of the band edges with spin–orbit coupling (methods run: r²SCAN, r²SCAN+SOC) used 26 vCPU-minutes.", "A calculation may also rest on runs that weren't added for it."]}}